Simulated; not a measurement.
{"formula": "Ba2Au3In", "space_group": "Fmmm", "property": "Mössbauer parameters", "of": {"nucleus": "197Au"}, "method": {"name": "r²SCAN", "program": "dft", "known_error": "Those of linear gold(I) were 11 to 38% too small, and those of square-planar gold(III) up to 1.9 mm/s off, most of all where the measured one is near zero."}, "notes": ["Spin–orbit coupling is left out, which can move the gradients at and beside Au and In. In our tests it moved some heavy elements' by next to nothing, and Bi's in Bi₂Se₃ by over half.", "The line was fitted to shifts from −1.47 to +2.45 mm/s, so one outside that range may be further off."], "values": {"sites": {"Au1": {"isomer_shift_mm_per_s": null, "quadrupole_splitting_mm_per_s": 2.63, "Vzz_1e21_V_per_m2": 24.7, "asymmetry": 0.16, "Vzz_axis": "along a"}, "Au2": {"isomer_shift_mm_per_s": null, "quadrupole_splitting_mm_per_s": 3.4, "Vzz_1e21_V_per_m2": 31.2, "asymmetry": 0.4, "Vzz_axis": "along a"}}}, "structure": {"cell": {"a": 8.797, "b": 9.794, "c": 16.621}, "sites": [["Ba", "8f", 0.25, 0.25, 0.25], ["Ba", "8g", 0.2397, 0, 0], ["Au", "8i", 0, 0, 0.167], ["Au", "16m", 0, 0.246, 0.4155], ["In", "8i", 0, 0, 0.3337]], "relaxed_in": "r²SCAN", "starting_structure": "a calculated one from the Alexandria database"}, "ground_state": {"method": "r²SCAN", "program": "dft", "energy_above_hull_meV_per_atom": 58, "magnetic_order": "none"}, "notes_on_the_results": {"notes": ["The parameters are for atoms at rest. Velocities are for the γ ray of 77.3 keV. The splitting has the sign of eQVzz, for the ground level's tabulated quadrupole moment Q of +547 mb (Stone, IAEA, INDC(NDS)-0833, 2021). A site's number counts its element's sites in the structure's order.", "At Au1 the isomer shift comes out as +4.95 mm/s.", "At Au2 the isomer shift comes out as +5.04 mm/s.", "By Löwdin's projections in the DFT code, Au1's d orbitals hold 9.71 electrons, and dxy + dx²−y² − (dxz + dyz)/2 − dz² is −0.03, with z along the axis of Vzz; Au2's d orbitals hold 9.72 electrons, and dxy + dx²−y² − (dxz + dyz)/2 − dz² is −0.03, with z along the axis of Vzz. These counts move charge from anions to cations, so they compare only between sites with like neighbours, and to about 0.03 electron. A positive imbalance makes Vzz more positive, but uneven p orbitals, which aren't counted, often outweigh it.", "The isomer shift is against a source in Pt, from the density at the nucleus by a straight line that is fitted to the measured shifts of 12 sites. It misses those by nearly a fifth of their range, so the shift isn't given as a value."]}, "run_times": {"this_property": ["r²SCAN single point with electric field gradients (12 atoms, 512 k-points): 54 s on 4 vCPUs (Intel Xeon).", "r²SCAN single point with electric field gradients on a coarser k-mesh as a check (12 atoms, 256 k-points): 31 s on 4 vCPUs (Intel Xeon).", "r²SCAN single point (12 atoms, 256 k-points): 18 s on 16 vCPUs (AMD EPYC).", "Together these used 10 vCPU-minutes."]}}